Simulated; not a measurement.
{"formula": "La2Pd6SiB", "space_group": "R-3m", "property": "plasma frequency and Fermi velocity", "method": {"name": "r²SCAN", "program": "The DFT code and BoltzTraP2 26.3.1", "known_error": "In our tests on 28 metals, its plasma frequencies missed the measured ones by 13% in the median and were mostly too high, most of all in the magnets Fe and FeSn, at 1.7 and 2.6 times the measured."}, "notes": ["BoltzTraP2 interpolated the bands from 366 irreducible k-points. The sums over the Fermi surface are at 300 K, without spin–orbit coupling. The plasma frequency is Drude's, unscreened. All electrons are taken to have one mean free path λ, which isn't calculated. Correlations that make electrons heavier are left out."], "structure": {"cell": {"a": 5.791, "c": 18.681}, "sites": [["La", "6c", 0, 0, 0.2754], ["Pd", "18h", 0.1615, 0.8385, 0.1027], ["Si", "3a", 0, 0, 0], ["B", "3b", 0, 0, 0.5]], "relaxed_in": "r²SCAN", "starting_structure": "a calculated one from the Alexandria database"}, "values": {"plasma_frequency_eV": 2.81, "rms_fermi_velocity_1e5_m_per_s": 2.66, "resistivity_times_mean_free_path_1e-16_ohm_m2": 18.8, "lowest_plasma_frequency_eV": 2.37, "highest_plasma_frequency_eV": 3.53, "resistivity_times_mean_free_path_along_best_axis_1e-16_ohm_m2": 12.4, "resistivity_times_mean_free_path_along_worst_axis_1e-16_ohm_m2": 25.5}, "ground_state": {"method": "r²SCAN", "program": "dft", "energy_above_hull_meV_per_atom": 77, "magnetic_order": "none"}, "notes_on_the_results": {"notes": ["The plasma frequency is 2.37 eV in the ab plane and 3.53 along c, with a root mean square of 2.81. On their own k-mesh, these sums have 0.77 states per eV and atom at the Fermi level.", "The resistivity times λ is 25.5 × 10⁻¹⁶ Ω m² in the ab plane and 12.4 along c, with a harmonic mean of 18.8."]}, "run_times": {"this_property": ["r²SCAN single point with band energies (10 atoms, 245 k-points, bands at 55 k-points): 38 s on 4 vCPUs (Intel Xeon).", "r²SCAN single point with band energies, 4 runs (10 atoms, 245 k-points): from 12 s (bands at 320 k-points) to 33 s (bands at 366 k-points) on 16 vCPUs, summing to 85 s.", "BoltzTraP2, band interpolation and Boltzmann transport, 3 runs (10 atoms, 4 bands): from 3 s (55 irreducible k-points) to 3 s (366 irreducible k-points) on 4 vCPUs (AMD EPYC), summing to 9 s.", "Together these used 26 vCPU-minutes."]}}